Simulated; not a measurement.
{"formula": "Au6SnGe2", "space_group": "C2/m", "property": "relaxed structure and formation energy", "method": {"name": "r²SCAN", "program": "dft", "known_error": "On alloys and other crystals with few anions or none in our tests, it missed measured formation enthalpies by 0.05 eV per atom and volumes by 1.5% on average. Its competing phases and elements may have used any of our builds. Put on one zero, their energies agreed within 0.13 meV per atom in nine of ten, but about one magnetic run in fifty ended in another state."}, "notes": ["The values with spin–orbit coupling rest on a further run, with no atom moved. All the others leave it out.", "The hull is built from a list of measured and predicted phases of these elements, in the same method. Most of those were relaxed by a learned potential and then loosely by DFT, which in a few left the potential's cell as it was.", "In our tests the cohesive energies of 22 transition metals missed by 0.4 eV per atom on average, and a compound carries its elements' errors in proportion.", "The states at the Fermi level are averaged over about 0.1 eV.", "A label such as Au1 counts that element's sites, in the structure's order.", "The formation energy is relative to fcc Au, grey Sn and diamond Ge.", "Our list of phases has no other structure of this formula, so none was compared.", "r²SCAN puts grey tin, the reference for Sn, about 0.1 eV per atom too far below white tin, the metal (against the real difference in Mehl et al., arXiv:2010.07168). So a metal's formation energy can be about 0.1 eV too high for each Sn atom, as our fit to measured intermetallics also finds, with a wide scatter. That changes its energy above the hull only where elemental Sn is a competing phase."], "structure": {"cell": {"a": 11.683, "b": 3.796, "c": 8.24, "beta": 102.06}, "sites": [["Au", "4i", 0.0158, 0, 0.6708], ["Au", "4i", 0.3035, 0, 0.3022], ["Au", "4i", 0.3202, 0, 0.9404], ["Sn", "2a", 0, 0, 0], ["Ge", "4i", 0.3583, 0, 0.6251]], "relaxed_in": "r²SCAN", "before_relaxation": {"source": "a calculated one from the Alexandria database", "space_group": "C2/m", "cell": {"a": 10.953, "b": 4.014, "c": 8.665, "beta": 104.96}, "sites": [["Au", "4i", 0.0286, 0, 0.6757], ["Au", "4i", 0.2872, 0, 0.3121], ["Au", "4i", 0.3083, 0, 0.928], ["Sn", "2a", 0, 0, 0], ["Ge", "4i", 0.3679, 0, 0.624]]}}, "values": {"formation_energy_eV_per_atom": 0.049, "energy_above_hull_meV_per_atom": 78, "cohesive_energy_eV_per_atom": 3.46, "band_gap_eV": 0.0, "states_at_fermi_level_per_eV_per_atom": 0.33, "unenhanced_sommerfeld_coefficient_mJ_per_K2_per_mol_of_atoms": 0.77, "density_g_per_cm3": 13.43, "volume_Å3_per_atom": 19.86, "magnetic_order": "none", "formation_energy_with_spin_orbit_eV_per_atom": 0.051, "band_gap_with_spin_orbit_eV": 0.0, "states_at_fermi_level_with_spin_orbit_per_eV_per_atom": 0.33, "dimensions_of_bonding": 3, "is_polar": false, "nearest_neighbours_Å": {"Au–Ge": 2.6, "Au–Sn": 2.76}, "neighbours": {"Au1": "2 Ge at 2.62 Å, 1 Sn at 2.76 Å and 3 Au (1 at 2.76 and 2 at 2.81 Å)", "Au2": "3 Ge (1 at 2.60 and 2 at 2.83 Å) and 5 Au (2 at 2.81, 2 at 2.91 and 1 at 3.03 Å)", "Au3": "1 Ge at 2.73 Å, 2 Sn at 2.80 Å and 5 Au (2 at 2.82, 2 at 2.91 and 1 at 3.03 Å)", "Sn": "6 Au (2 at 2.76 and 4 at 2.80 Å) [octahedron, angles 85 to 95°]", "Ge": "6 Au at 2.60 to 2.83 Å [octahedron, angles 63 to 101°]"}, "shortest_distances_of_other_pairs_Å": {"Ge–Ge": 3.48, "Sn–Ge": 3.71, "Sn–Sn": 3.8}, "lowest_mixture_of_other_formulas": [{"formula": "Au", "share_of_atoms": 0.556}, {"formula": "AuSn", "space_group": "P6_3/mmc", "share_of_atoms": 0.222, "formation_energy_eV_per_atom": -0.13, "structure_is_from": "the Materials Project"}, {"formula": "Ge", "share_of_atoms": 0.222}], "energy_above_that_mixture_meV_per_atom": 78}, "notes_on_the_results": {"notes": ["DFT reaches this structure both by itself and after a learned potential has taken the relaxation's first steps. No distortion of lower symmetry was looked for, except any that an order of spins or orbitals brings, so the crystal may be unstable against one.", "No lower state came from starting with parallel spins."]}, "run_times": {"relaxation_and_ground_state": ["The learned potential PET-MAD, first guess at the structure, which DFT may not use (9 atoms): 12 s on 4 vCPUs (AMD EPYC).", "r²SCAN single point, 3 runs (9 atoms): from 20 s (200 k-points, light settings) to 28 s (60 k-points, spin-polarised) on 4 vCPUs (Intel Xeon), summing to 75 s.", "r²SCAN single point, 3 runs (9 atoms): from 9 s (200 k-points, spin-polarised, light settings) to 15 s (540 k-points) on 16 vCPUs (Intel Xeon), summing to 38 s.", "r²SCAN relaxation, 5 runs (9 atoms): from 7 s (108 k-points, 2 steps) to 62 s (240 k-points, 16 steps) on 16 vCPUs (Intel Xeon), summing to 2.1 min.", "r²SCAN single point with band energies (9 atoms, 288 k-points, bands at 353 k-points): 33 s on 16 vCPUs (Intel Xeon).", "r²SCAN single point with density of states (9 atoms, 128 k-points, 1,024-point k-mesh for the density of states): 11 s on 16 vCPUs (Intel Xeon).", "r²SCAN+SOC single point with density of states (9 atoms, 128 k-points, 1,024-point k-mesh for the density of states): 99 s on 16 vCPUs (Intel Xeon).", "Together these used 88 vCPU-minutes."]}}